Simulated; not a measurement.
{"formula": "ZrVO4", "space_group": "C2/m", "property": "effective masses", "method": {"name": "r²SCAN+U without spin–orbit coupling or phonons, as the bare bands' conductivity masses, averaged over each edge's carriers at 300 K", "program": "The DFT code and BoltzTraP2 26.3.1"}, "notes": ["A carrier's mass is the harmonic mean over directions.", "The distance to the next band is the least at one k-point, among the states within 0.1 eV of the edge.", "The moments are held in their order, which a real crystal may have lost at 300 K. Another order, even of nearly the same energy, can halve or double a heavy mass.", "Values are capped at 50 mₑ. A heavier mass is only rough, and the interpolation's noise can make it far too light.", "These masses can depend strongly on the U, and with the same U two codes differed by a quarter in one of our tests. Real carriers in such a crystal may hop as small polarons, which are left out.", "The remaining notes are on the crystal's structure and ground state.", "r²SCAN+U can choose the wrong magnetic order, or give one to a crystal that really has none.", "A U can give moments to a compound with one d electron that really has none, as it does the metal SrVO₃, and VO₂, whose ions really pair."], "caution": "Some of these results are doubtful; see the notes after them.", "values": {"electron_mass_mₑ": 9.0, "electron_masses_by_direction_mₑ": {"along b": 4.9, "along c": 7.8, "normal to the bc plane": "over 50"}, "electron_density_of_states_mass_mₑ": 13, "effective_density_of_conduction_states_at_300_K_per_cm3": 1.1e+21, "distance_to_the_next_conduction_band_of_its_spin_eV": 0.0, "hole_mass_mₑ": 6.9, "hole_masses_by_direction_mₑ": {"along b": 2.4, "along c": "over 50", "normal to the bc plane": "over 50"}, "hole_density_of_states_mass_mₑ": 13, "effective_density_of_valence_states_at_300_K_per_cm3": 1.1e+21, "distance_to_the_next_valence_band_of_its_spin_eV": 0.0}, "structure": {"cell": {"a": 12.787, "b": 3.865, "c": 6.688, "beta": 107.46}, "sites": [["Zr", "4i", 0.1047, 0, 0.2123], ["V", "4i", 0.1951, 0, 0.7961], ["O", "4i", 0.0608, 0, 0.8799], ["O", "4i", 0.1284, 0, 0.5388], ["O", "4i", 0.2654, 0, 0.1387], ["O", "4i", 0.3448, 0, 0.7664]], "relaxed_in": "r²SCAN+U (U = 1 eV on V)", "starting_structure": "a calculated one from the Alexandria database"}, "ground_state": {"method": "r²SCAN+U", "program": "dft", "energy_above_hull_meV_per_atom": 53, "magnetic_order": "antiferromagnetic", "kind_of_order_is_decided_in_this_method": false}, "notes_on_the_results": {"notes": ["Electrons: 4.87 mₑ along b, 7.77 along c and 1400 normal to the bc plane, with a harmonic mean of 8.97. Their density-of-states mass, with all bands and valleys, is 12.5 mₑ. At the edge's own wavevector, the next band of its spin lies 0.04 eV higher. Among the states within 0.1 eV of the edge, that vertical distance falls to zero.", "Holes: 2.39 mₑ along b, 55 along c and 3600 normal to the bc plane, with a harmonic mean of 6.87. Their density-of-states mass, with all bands and valleys, is 12.7 mₑ. Two bands of one spin meet at the edge.", "The gap of these bands, 1.50 eV, is well under HSE06's, 3.11, but HSE06 can overstate the gaps of such compounds, so either may be the nearer.", "The magnetic cell is twice as large as the crystal's primitive cell. That folds the bands, so the next band can be the same one, brought from another wavevector.", "The remaining notes are on the crystal's structure and ground state.", "Another structure of this formula, one from Alexandria in space group P2/c, lies 51 meV per atom below the crystal.", "The magnetic order is undecided, since the lowest states are too close to rank with confidence.", "The gap depends on the order: in r²SCAN+U and on the same k-points, another state, with a net moment of 1.0 μB per formula unit, has a gap that is 0.08 eV narrower."], "on_the_method": {"known_error": "We have no test on magnets or on bands as narrow as its electrons' and holes', whose masses depend strongly on the functional and the U, and whose real carriers often hop as small polarons."}}, "run_times": {"this_property": ["r²SCAN+U single point with band energies, 6 runs (24 atoms, 120 k-points, spin-polarised): from 11 s (bands at 2 k-points) to 65 s (bands at 320 k-points) on 16 vCPUs (AMD EPYC), summing to 3.4 min.", "BoltzTraP2, band interpolation and Boltzmann transport (24 atoms, 12 bands, 311 irreducible k-points): 9 s on 4 vCPUs (Intel Xeon).", "Together these used 55 vCPU-minutes."]}}